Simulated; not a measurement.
{"formula": "Hf3ZrNi2", "space_group": "Fmm2", "property": "electric field gradients and quadrupole couplings", "method": {"name": "r²SCAN", "program": "our DFT code", "known_error": "In our tests on 74 crystals, 83 quadrupole couplings of various elements lay typically 10% from the measured ones, and within 25% four times in five, though small ones can be far off."}, "notes": ["The gradients are for atoms at rest. Vzz is the tensor's principal value of largest size. A coupling is the size of eQVzz/h, for the isotope's tabulated quadrupole moment Q (Stone, IAEA, INDC(NDS)-0833, 2021). A site's number counts its element's sites in the structure's order.", "Spin–orbit coupling is left out, which can move the gradients at and beside Hf. In our tests it moved some heavy elements' by next to nothing, and Bi's in Bi₂Se₃ by over half.", "The gradient at Ni is less sure than the known error says. In our repeats of gradients over 0.3 × 10²¹ V/m² that passed our other checks, our DFT code's and VASP's sizes differed by over a quarter at 17 of 48 sites of Ni and 12 of 44 of Ir, against 4% of all others."], "caution": "Some of these results are doubtful; see the notes after them.", "structure": {"cell": {"a": 5.217, "b": 9.274, "c": 8.86}, "sites": [["Hf", "4a", 0, 0, 0], ["Hf", "8c", 0, 0.162, 0.3324], ["Zr", "4a", 0, 0, 0.6669], ["Ni", "8b", 0.25, 0.25, 0.0814]], "relaxed_in": "r²SCAN", "starting_structure": "a calculated one from the Open Quantum Materials Database"}, "values": {"sites": {"Hf1": {"Vzz_1e21_V_per_m2": -21.4, "asymmetry": 0.78, "Vzz_axis": "along b", "isotope": "177Hf", "quadrupole_coupling_size_MHz": 1744, "highest_NQR_line_MHz": 349}, "Hf2": {"Vzz_1e21_V_per_m2": -12.8, "asymmetry": 0.37, "Vzz_axis": "along c", "isotope": "177Hf", "quadrupole_coupling_size_MHz": 1043, "highest_NQR_line_MHz": 220}, "Zr": {"Vzz_1e21_V_per_m2": -9.32, "asymmetry": 0.85, "isotope": "91Zr", "quadrupole_coupling_size_MHz": 39.6, "highest_NQR_line_MHz": 10.7}, "Ni": {"Vzz_1e21_V_per_m2": -1.3, "asymmetry": 0.12, "isotope": "61Ni", "quadrupole_coupling_size_MHz": 5.08, "highest_NQR_line_MHz": 2.54}}}, "ground_state": {"method": "r²SCAN", "program": "our DFT code", "energy_above_hull_meV_per_atom": 26, "magnetic_order": "none"}, "notes_on_the_results": {"notes": ["At Zr and Ni, a coarser mesh of k-points may change the gradient by up to a quarter, or by 0.04 × 10²¹ V/m² where it is small.", "Where the asymmetry is near 1, Vzz's sign and axis say little."]}, "run_times": {"this_property": ["Our DFT code, r²SCAN single point with electric field gradients (6 atoms, 16×16×16 k-mesh): 58 s on 16 vCPUs (AMD EPYC).", "Our DFT code, r²SCAN single point with electric field gradients (6 atoms, 1,764 k-points): 2.2 min on 4 vCPUs (AMD EPYC).", "Together these used 24 vCPU-minutes."]}}